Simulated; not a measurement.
{"formula": "Ca2ScGaTe5", "space_group": "Cmc2_1", "property": "surface energy and band edges", "of": {"face": "(0 0 1)", "terminations": ["Ca, with Te at 0.74 Å beneath it as cut", "Te, with Ga at 0.89 Å, Te at 1.82 Å and Sc at 2.11 Å beneath it as cut"]}, "method": {"name": "r²SCAN+rVV10 on a slab", "program": "dft"}, "notes": ["The cut breaks 12.5 Ca–Te (3.22 to 3.56 Å) and 2.5 Ga–Te (2.55 Å) bonds per nm², for the two new faces together.", "The slab's two sides differ, so its energy and stress are their means, and any pair of numbers is in the order of the terminations.", "The slab is bare and stoichiometric. A learned potential (PET-OMat) chose its cut.", "The values leave out spin–orbit coupling.", "The remaining notes are on the crystal's structure and ground state.", "Without spin–orbit coupling, a narrow gap in r²SCAN+rVV10 of a compound of Sb, Te, Hg or Tl can be too wide as well as too narrow.", "With spin–orbit coupling a gap in r²SCAN+rVV10 is usually too narrow, so it needn't be nearer the real one than the gap without."], "caution": "Some of these results are doubtful; see the notes after them.", "structure": {"cell": {"a": 4.19, "b": 19.127, "c": 13.39}, "sites": [["Ca", "4a", 0, 0.119, 0], ["Ca", "4a", 0, 0.1279, 0.3561], ["Sc", "4a", 0, 0.2056, 0.6529], ["Ga", "4a", 0, 0.4397, 0.2441], ["Te", "4a", 0, 0.0466, 0.6273], ["Te", "4a", 0, 0.2903, 0.004], ["Te", "4a", 0, 0.3091, 0.3107], ["Te", "4a", 0, 0.3553, 0.6746], ["Te", "4a", 0, 0.4971, 0.9115]], "relaxed_in": "r²SCAN+rVV10", "starting_structure": "a calculated one from the Alexandria database", "slab": {"atoms": 36, "thickness_A": 26.8, "surface_cell": {"a": 4.19, "b": 9.79, "gamma": 77.6}}}, "values": {"mean_surface_energy_J_per_m2": null, "ionisation_energy_eV": null, "electron_affinity_eV": null}, "ground_state": {"method": "r²SCAN+rVV10", "program": "dft", "energy_above_hull_meV_per_atom": 53, "magnetic_order": "none"}, "notes_on_the_results": {"notes": ["As cut, the slab has an electric field inside, from a polar cut or from charge that passes between its sides, and it wasn't relaxed. Another termination of this face needn't have one. Such a field tilts a slab's levels, and makes its energy depend on its thickness. So its figures are unreliable, and none is given as a value."], "on_the_method": {"known_error": "None applies, since it gives no value."}}, "run_times": {"this_property": ["The learned potential PET-OMat, first guess at the structure, which DFT may not use (18 atoms): 12 s on 4 vCPUs (AMD EPYC).", "The learned potential PET-OMat, screening and relaxations of candidate slabs, 4 runs (at most 128 atoms): from 38 s (1 face) to 6.0 min (15 faces) on 16 vCPUs (AMD EPYC), summing to 11 min.", "r²SCAN+rVV10 relaxation in a fixed cell, 9 runs (cell with vacuum): from 36 s (36 atoms, 12 k-points, 7 steps) to 8.2 min (90 atoms, 4 k-points, 6 steps) on 16 vCPUs, summing to 25 min.", "r²SCAN+rVV10 single point, 25 runs: from 10 s (18 atoms, 63 k-points) to 4.0 min (36 atoms, 78 k-points, cell with vacuum) on 16 vCPUs, summing to 38 min.", "r²SCAN+rVV10 single point with band energies, 5 runs: from 8 s (18 atoms, 60 k-points, bands at 1 k-point) to 26 min (144 atoms, 6 k-points, bands at 9 k-points, cell with vacuum) on 16 vCPUs, summing to 44 min.", "r²SCAN+rVV10 single point with band energies (18 atoms, 40 k-points, bands at 1 k-point): 79 s on 4 vCPUs (Intel Xeon).", "HSE06 single point (18 atoms, 40 k-points): 83 s on 32 vCPUs (Intel Xeon).", "HSE06 single point, 2 runs (36 atoms, 8 k-points, cell with vacuum): 1.9 to 5.2 min each on 16 vCPUs (Intel Xeon).", "Together these used 34 vCPU-hours.", "These runs were for 8 cuts of its faces together."]}}